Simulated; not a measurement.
{"formula": "SrGaOsO5", "space_group": "C2/c", "property": "Bader charges", "method": {"name": "r²SCAN, with Bader's analysis of the density", "program": "our DFT code", "known_error": "In our tests on over 100 crystals, our DFT code's and VASP's mean charges of an element differed by 0.01 e in the median, and by about 0.3 e at most, in perchlorates, where our DFT code's match a calculation with all the electrons."}, "notes": ["Sites are numbered by element in the order of the structure's list, and are given only where an element's atoms differ by 0.05 e or more.", "A Bader charge is not an oxidation state: in a salt it's usually smaller, and in an alloy it also counts how the atoms share the space.", "Our own script averages the atoms' charges, and gives any maximum of the density on a bond between two like atoms of a non-metal or metalloid to those atoms.", "The values leave out spin–orbit coupling.", "The remaining notes are on the crystal's structure and ground state.", "With spin–orbit coupling a gap in r²SCAN is usually too narrow, so it needn't be nearer the real one than the gap without.", "The magnetic orders were compared without spin–orbit coupling, which is strong on Os, and can change which is lowest.", "r²SCAN can choose the wrong magnetic order, or give one to a crystal that really has none."], "caution": "The crystal's structure or ground state is in some doubt; see the notes after the results.", "values": {"mean_charges_e": {"Sr": 1.66, "Ga": 1.93, "Os": 2.41, "O": -1.2}, "charges_of_unlike_sites_e": {"O1": -1.06, "O2": -1.24, "O3": -1.23}, "mean_basin_volumes_Å3": {"Sr": 16.5, "Ga": 8.9, "Os": 10.7, "O": 13.7}}, "structure": {"cell": {"a": 6.808, "b": 9.193, "c": 7.308, "beta": 113.89}, "sites": [["Sr", "4e", 0, 0.3337, 0.25], ["Ga", "4e", 0, 0.6909, 0.25], ["Os", "4a", 0, 0, 0], ["O", "4e", 0, 0.0562, 0.25], ["O", "8f", 0.0995, 0.1998, 0.5952], ["O", "8f", 0.199, 0.4372, 0.9218]], "relaxed_in": "r²SCAN", "starting_structure": "a calculated one from the Alexandria database"}, "ground_state": {"method": "r²SCAN", "program": "our DFT code", "energy_above_hull_meV_per_atom": 0, "magnetic_order": "antiferromagnetic"}, "notes_on_the_results": {"notes": ["The remaining notes are on the crystal's structure and ground state.", "The ground state's band edges weren't searched for again with spin–orbit coupling, so its gap with that may be too wide.", "Without a U, the gap in r²SCAN of a compound with moments on an open d shell can be several times too narrow."]}, "run_times": {"this_property": ["Our DFT code, r²SCAN single point with Bader charges (32 atoms, 96 k-points, spin-polarised): 92 s on 16 vCPUs (Intel Xeon)."]}}